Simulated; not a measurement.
{"formula": "RbIrO4", "space_group": "C2/c", "property": "band gap", "method": {"name": "HSE06, without phonons or spin–orbit coupling, but for the values that name the coupling", "program": "dft", "known_error": "We have no test on such crystals, and in our tests on nine compounds of Pd, Pt or Ir without moments, none an oxide, fluoride or chloride, HSE06 missed the measured gap by 0.3 eV on average, either way."}, "notes": ["In our tests on eight semiconductors of Ru or Ir, HSE06's gaps were 0.3 eV wider than measured on average, and r²SCAN's were the nearer in six.", "HSE06's band edges were sought on its k-mesh, at points where the ground state's bands lie at or near their edges, and where its own levels pointed to a narrower gap. So a place that symmetry doesn't fix is usually taken from those bands, and is only rough.", "The change that spin–orbit coupling makes to the gap is from HSE06 made self-consistent with it.", "Coordinates of k are in the reciprocal axes of the conventional cell."], "structure": {"cell": {"a": 6.754, "b": 10.951, "c": 6.206, "beta": 107.94}, "sites": [["Rb", "4e", 0, 0.168, 0.25], ["Ir", "4e", 0, 0.5005, 0.25], ["O", "8f", 0.0038, 0.3849, 0.5266], ["O", "8f", 0.2359, 0.0375, 0.6627]], "relaxed_in": "r²SCAN", "starting_structure": "a calculated one from the Alexandria database"}, "values": {"band_gap_eV": 1.88, "gap_type": "indirect, but nearly direct", "valence_top_at": "near k = (0.01, 1, −0.38)", "conduction_bottom_at": "near k = (0.07, 1, −0.21)", "least_direct_gap_eV": 1.9, "least_direct_gap_at": "near k = (0.08, 1, −0.36)", "band_gap_with_spin_orbit_eV": 1.93, "least_direct_gap_with_spin_orbit_eV": 1.95}, "ground_state": {"method": "r²SCAN", "program": "dft", "energy_above_hull_meV_per_atom": 21, "band_gap_eV": 0.75, "band_gap_with_spin_orbit_eV": 0.8, "magnetic_order": "none"}, "notes_on_the_results": {"notes": ["At their nearest, the two edges' k-points lie 0.21 Å⁻¹ apart."]}, "run_times": {"this_property": ["HSE06 single point with band energies, 2 runs (12 atoms): 6 s (3×3×3 k-mesh, bands at 3 k-points) and 27 s (80 k-points, bands at 10 k-points) on 16 vCPUs.", "HSE06+SOC single point with band energies (12 atoms, 3×3×3 k-mesh, bands at 3 k-points): 53 s on 16 vCPUs (AMD EPYC).", "Together these used 23 vCPU-minutes."]}}